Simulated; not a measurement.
{"formula": "Ce2Ru2In3", "space_group": "Pnma", "property": "magnetic ground state among collinear orders", "method": {"name": "r²SCAN", "program": "dft", "known_error": "On compounds of Ce, Yb and the actinides in our tests, it told rightly whether a magnet has a net moment or is an antiferromagnet in 29 of 41, and gave moments to 30 of 43 that have no magnetic order. Its competing phases and elements may have used any of our builds. Put on one zero, their energies agreed within 0.13 meV per atom in nine of ten, but about one magnetic run in fifty ended in another state."}, "notes": ["The moments are spins alone, and a site's is that within a sphere whose radius is about 0.4 of its atom's shortest bond.", "A label such as Ce2 counts that element's sites, in the structure's order.", "r²SCAN leaves the 4f electron of trivalent Ce at the Fermi level, which can make an insulator a metal. A partly filled 4f shell has several states in r²SCAN, and a calculation can end in one that is up to 0.1 eV per atom above the lowest.", "r²SCAN can give a metal moments that are too large, or that the real one lacks, and can choose the wrong order.", "The moment on Ce is the spin alone, without the orbital moment, which opposes the spin and is usually larger."], "caution": "Some of these results are doubtful; see the notes after them.", "structure": {"cell": {"a": 17.642, "b": 4.73, "c": 7.52}, "sites": [["Ce", "4c", 0.075, 0.25, 0.0594], ["Ce", "4c", 0.1484, 0.25, 0.5631], ["Ru", "4c", 0.2056, 0.25, 0.0686], ["Ru", "4c", 0.4727, 0.25, 0.2609], ["In", "4c", 0.3054, 0.25, 0.7746], ["In", "4c", 0.317, 0.25, 0.3595], ["In", "4c", 0.4681, 0.25, 0.8777]], "relaxed_in": "r²SCAN", "starting_structure": "a calculated one from the Materials Project"}, "values": {"magnetic_order": "antiferromagnetic", "kind_of_order_is_decided_in_this_method": false, "net_moment_μB_per_formula_unit": 0.0, "site_moments_μB": {"Ce2": [0.99, -0.99]}, "list_of_orders": [{"order": "the ground state's order (spins opposed in all of the Ce2–Ce2 pairs at 4.73 Å, half at 5.71 Å and half at 5.82 Å)", "energy_meV_per_magnetic_atom": -3.1}, {"order": "spins opposed in none of the Ce2–Ce2 pairs at 4.73 Å, all at 5.71 Å and all at 5.82 Å", "energy_meV_per_magnetic_atom": -2.5}, {"order": "spins opposed in none of the Ce2–Ce2 pairs at 4.73 Å, half at 5.71 Å and all at 5.82 Å", "energy_meV_per_magnetic_atom": -2.5}, {"order": "spins opposed in none of the Ce2–Ce2 pairs at 4.73 Å, none at 5.71 Å and all at 5.82 Å", "energy_meV_per_magnetic_atom": -2.3}, {"order": "parallel spins", "energy_meV_per_magnetic_atom": 0}]}, "ground_state": {"method": "r²SCAN", "program": "dft", "energy_above_hull_meV_per_atom": 11}, "notes_on_the_results": {"notes": ["By their coarse meshes of k-points, the list's energies can be several meV off.", "The magnetic order is undecided, since the lowest states are too close to rank with confidence. One of them has a net moment of 0.5 μB per formula unit, and the values are for another. Spins are opposed in all of the Ce2–Ce2 pairs at 4.73 Å and in half at 5.71 Å. The spins form (010) layers 2.4 Å apart, two up and two down.", "This is the lowest state found from nine collinear starts. The list's distances and energies, per magnetic atom, are from rougher runs with fewer k-points, on the structure relaxed from parallel spins. With the full k-points, and relaxed only where that promised a gain, this state lies 2.5 meV per magnetic atom below parallel spins. Relaxing this order promised next to no gain, so its structure is the one to which the parallel start relaxed. The list leaves out further states, from −1.0 up. The atoms that count as magnetic here are half of the Ce."]}}